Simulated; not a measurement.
{"formula": "Sr2PdSn2", "space_group": "C2/m", "property": "Mössbauer parameters", "of": {"nucleus": "119Sn"}, "method": {"name": "r²SCAN", "program": "dft", "known_error": "In our tests its isomer shifts missed 27 measured ones by 0.12 mm/s on average, and its splittings were typically a quarter off, and too large for tin(II)."}, "notes": ["The parameters are for atoms at rest. Velocities are for the γ ray of 23.87 keV. The splitting has the sign of eQVzz, for the excited level's tabulated quadrupole moment Q of −132 mb (Stone, IAEA, INDC(NDS)-0833, 2021). A site's number counts its element's sites in the structure's order.", "The isomer shift is against CaSnO₃ or SnO₂, from the density at the nucleus by a straight line that is fitted to the measured shifts of 27 sites. How well it ranks similar crystals hasn't been tested.", "Spin–orbit coupling is left out, which can move the gradients at and beside Sn. In our tests it moved some heavy elements' by next to nothing, and Bi's in Bi₂Se₃ by over half."], "structure": {"cell": {"a": 11.661, "b": 4.811, "c": 11.674, "beta": 117.8}, "sites": [["Sr", "4i", 0.0037, 0, 0.3306], ["Sr", "4i", 0.1883, 0, 0.1122], ["Pd", "4i", 0.2769, 0, 0.6491], ["Sn", "4i", 0.3428, 0, 0.4432], ["Sn", "4i", 0.4872, 0, 0.1201]], "relaxed_in": "r²SCAN", "starting_structure": "a calculated one from the Alexandria database"}, "values": {"sites": {"Sn1": {"isomer_shift_mm_per_s": 2.02, "quadrupole_splitting_mm_per_s": -1.36, "Vzz_1e21_V_per_m2": 15.4, "asymmetry": 0.63, "Vzz_axis": "at 73° to its shortest bond (to Pd)"}, "Sn2": {"isomer_shift_mm_per_s": 1.95, "quadrupole_splitting_mm_per_s": -1.06, "Vzz_1e21_V_per_m2": 12.7, "asymmetry": 0.24, "Vzz_axis": "towards a neighbouring Sn"}}, "mean_isomer_shift_mm_per_s": 1.99}, "ground_state": {"method": "r²SCAN", "program": "dft", "energy_above_hull_meV_per_atom": 29, "magnetic_order": "none"}, "notes_on_the_results": {"notes": ["By Löwdin's projections, Sn1's valence shell holds 1.38 s and 2.82 p electrons, of which the p orbital along the axis of Vzz holds 0.81 electrons, and the two across it 1.00 each on average; Sn2's valence shell holds 1.32 s and 3.06 p electrons, of which the p orbital along the axis of Vzz holds 0.86 electrons, and the two across it 1.10 each on average. These counts move charge from anions to cations, so they compare only between sites with like neighbours, and to about 0.03 electron. In our tests such counts followed large changes of a gradient, but not always those of about 10%. In a few test crystals an s electron was worth about +3.6 mm/s of shift, and a p electron −0.4."]}, "run_times": {"this_property": ["r²SCAN single point with electric field gradients, 2 runs (10 atoms): 26 s (800 k-points) and 41 s (1,512 k-points) on 16 vCPUs (AMD EPYC).", "r²SCAN single point (10 atoms, 300 k-points): 18 s on 16 vCPUs (AMD EPYC).", "Together these used 23 vCPU-minutes."]}}